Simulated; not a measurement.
{"formula": "CoTe2I", "space_group": "P-1", "property": "orbital make-up of the electronic states", "method": {"name": "r²SCAN+rVV10, with Löwdin's projections of the states", "program": "our DFT code", "known_error": "In our tests on 61 crystals, our DFT code and VASP agreed within 0.05 eV on a centre and 1 point on a share nine times in ten, but another choice of orbitals often changes a share by 10 to 60% of itself, and typically moves a centre by 0.1 eV, or by 0.3 for an early metal's d and 0.7 for a metal's p."}, "notes": ["Our DFT code projects the states on free atoms' orbitals, made orthogonal by Löwdin's method, and our own script averages over energy, so counts and shares are approximate.", "A shell's centre is the mean energy of the middle 80% of its filled states, over all its element's atoms, and its marks are the means around their 10% and 90% points. Its count includes its share of the bonds, so a formally empty shell has one too.", "Energies are from the Fermi level, and states are counted down to −12 eV, or −17 for Te 5s, Te 5p and I 5p. A shell may have gaps between its marks, so its centre is a mean and needn't be a level. Weight in a distant band can pull a mark far out, and the centre too.", "Densities of states are of both spins, and are converged to about 5%, except beside narrow peaks and in dips. Those at the Fermi level are averaged over about 0.1 eV, so beside a steep edge they take in its tail.", "The rest of the states lies in shells that aren't named, such as most elements' outer s, or in no orbital, as between the atoms. Most metals' empty p shells aren't projected on, so their neighbours' counts and shares take in part of that weight.", "These states are calculated without spin–orbit coupling, which would split I 5p and Te 5p."], "caution": "The crystal's structure or ground state is in some doubt; see the notes after the results.", "structure": {"cell": {"a": 3.843, "b": 6.724, "c": 8.603, "alpha": 80.4, "beta": 84.17, "gamma": 72.86}, "sites": [["Co", "2i", 0.1898, 0.1865, 0.3449], ["Te", "2i", 0.1766, 0.0787, 0.6376], ["Te", "2i", 0.4455, 0.5513, 0.6564], ["I", "2i", 0.2354, 0.2409, 0.039]], "relaxed_in": "r²SCAN+rVV10", "starting_structure": "a calculated one from the Alexandria database"}, "values": {"filled_shells": {"Co 3d": {"electrons_per_atom": 8.0, "centre_eV": -1.66, "lower_mark_eV": -3.5, "upper_mark_eV": -0.7}, "Te 5s": {"electrons_per_atom": 1.9, "centre_eV": -11.53, "lower_mark_eV": -13.2, "upper_mark_eV": -7.5}, "Te 5p": {"electrons_per_atom": 4.1, "centre_eV": -3.38, "lower_mark_eV": -6.0, "upper_mark_eV": -0.9}, "I 5p": {"electrons_per_atom": 5.2, "centre_eV": -2.8, "lower_mark_eV": -4.9, "upper_mark_eV": -0.7}}, "states_at_the_fermi_level_per_eV_per_atom": 0.5, "mean_states_per_eV_per_atom_in_ranges_from_the_fermi_level": {"−1.5 to 0 eV": 1.18, "−0.3 to 0 eV": 0.55, "0 to 0.3 eV": 0.46, "0 to 1.5 eV": 0.42}, "shares_at_the_fermi_level_percent": {"Te 5p": 37, "I 5p": 33, "Co 3d": 26, "Te 5s": 1, "the rest": 2}, "states_at_the_fermi_level_per_eV_per_atom_of_its_element": {"Co 3d": 0.53, "Te 5s": 0.011, "Te 5p": 0.37, "I 5p": 0.66}}, "ground_state": {"method": "r²SCAN+rVV10", "program": "our DFT code", "energy_above_hull_meV_per_atom": 52, "magnetic_order": "none"}, "notes_on_the_results": {"notes": ["Within 1.5 eV of the Fermi level the density of states, per eV and atom and averaged over about 0.1 eV, is highest (2.08) at −1.20 eV. It stays above half of that from −1.43 to −0.63 eV. Within 1.5 eV of the Fermi level it is lowest (0.14) at +0.65 eV.", "The remaining notes are on the crystal's structure and ground state.", "The crystal's relaxation moved far from the starting structure."]}, "run_times": {"this_property": ["Our DFT code, r²SCAN+rVV10 single point with density of states (8 atoms, 300 k-points, 1,584-point k-mesh for the density of states): 2.0 min on 16 vCPUs (Intel Xeon)."]}}